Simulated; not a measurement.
{"formula": "CsNbV2O8", "space_group": "P2_1/m", "property": "band gap", "method": {"name": "HSE06, without phonons or spin–orbit coupling, but for the values that name the coupling", "program": "dft"}, "notes": ["HSE06's band edges were sought on its k-mesh, at points where the ground state's bands lie at or near their edges, and where its own levels pointed to a narrower gap. So a place that symmetry doesn't fix is usually taken from those bands, and is only rough.", "Coordinates of k are in the reciprocal axes of the conventional cell."], "structure": {"cell": {"a": 9.089, "b": 5.639, "c": 16.676, "beta": 105.87}, "sites": [["Cs", "2e", 0.0836, 0.25, 0.1193], ["Cs", "2e", 0.8979, 0.25, 0.3906], ["Nb", "2e", 0.4229, 0.25, 0.3466], ["Nb", "2e", 0.5599, 0.25, 0.1512], ["V", "2e", 0.1868, 0.25, 0.7932], ["V", "2e", 0.3476, 0.25, 0.5549], ["V", "2e", 0.6682, 0.25, 0.9601], ["V", "2e", 0.8213, 0.25, 0.6602], ["O", "2e", 0.0245, 0.25, 0.7047], ["O", "2e", 0.1312, 0.25, 0.8766], ["O", "2e", 0.1656, 0.25, 0.5462], ["O", "2e", 0.3784, 0.25, 0.4583], ["O", "2e", 0.4582, 0.25, 0.2383], ["O", "2e", 0.6786, 0.25, 0.0643], ["O", "2e", 0.7918, 0.25, 0.561], ["O", "2e", 0.8409, 0.25, 0.9503], ["O", "4f", 0.2554, 0.0056, 0.3096], ["O", "4f", 0.2908, 0.5055, 0.789], ["O", "4f", 0.4261, 0.0041, 0.0886], ["O", "4f", 0.4268, 0.5017, 0.6128]], "relaxed_in": "r²SCAN", "starting_structure": "a calculated one from the Materials Project"}, "values": {"band_gap_eV": 4.01, "gap_type": "indirect, but nearly direct", "valence_top_at": "zone-boundary point k = (0.5, 0, 0)", "conduction_bottom_at": "near k = (0.15, 0.19, 0.19)", "least_direct_gap_eV": 4.03, "least_direct_gap_at": "Γ", "band_gap_with_spin_orbit_eV": 4.01}, "ground_state": {"method": "r²SCAN", "program": "dft", "energy_above_hull_meV_per_atom": 0, "band_gap_eV": 2.98, "magnetic_order": "none"}, "notes_on_the_results": {"notes": ["Spin–orbit coupling doesn't change the gap in r²SCAN on this structure, and so is taken not to change HSE06's."], "on_the_method": {"known_error": "In our tests on 35 oxides of early transition metals to which it gave over 4 eV, HSE06's gap was always wider than the measured one, mostly an edge of absorption, by 1.0 eV on average."}}, "run_times": {"this_property": ["HSE06 single point with band energies (48 atoms, 12 k-points, bands at 9 k-points): 60 s on 32 vCPUs (AMD EPYC).", "r²SCAN+SOC single point with band energies (48 atoms, 12 k-points, with a search for the band edges over many further k-points): 55 s on 16 vCPUs (AMD EPYC).", "Together these used 47 vCPU-minutes.", "Of these, the runs added for a study of the band edges with spin–orbit coupling (methods run: r²SCAN+SOC) used 15 vCPU-minutes.", "A calculation may also rest on runs that weren't added for it."]}}